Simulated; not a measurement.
{"formula": "Tl2ZnI4", "space_group": "P2_1", "property": "infrared spectrum", "method": {"name": "r²SCAN+rVV10, from the harmonic vibrations at Γ and the Born charges, with the response to a field in r²SCAN", "program": "dft", "known_error": "In our tests of r²SCAN on 200 measured infrared and Raman lines of 41 crystals, half of the frequencies were within 1.6% and nine in ten within 7%, soft ones worst, but no intensity was compared with a measurement."}, "notes": ["By symmetry, the optical modes are 20A + 19B, seen in both Raman and infrared spectra.", "Only a few kinds of bond are examined in naming a mode's motion, so it may also stretch others.", "The lines are at their harmonic, transverse frequencies. Stability away from Γ wasn't calculated. Intensities are areas, averaged over directions and for a mole of the formula as it's written. A relative one has the largest as 100. Brackets give the direction of the field that is absorbed. Only the main shares of the kinetic energy are given.", "The values leave out spin–orbit coupling.", "The remaining notes are on the crystal's structure and ground state.", "Without spin–orbit coupling, the gap in r²SCAN+rVV10 of a halide of Tl or Pb is typically about 10% too narrow.", "With spin–orbit coupling a gap in r²SCAN+rVV10 is usually too narrow, so it needn't be nearer the real one than the gap without."], "structure": {"cell": {"a": 7.706, "b": 8.009, "c": 9.214, "beta": 107.61}, "sites": [["Tl", "2a", 0.2321, 0, 0.0566], ["Tl", "2a", 0.2506, 0.9899, 0.5647], ["Zn", "2a", 0.2159, 0.5452, 0.8005], ["I", "2a", 0.0243, 0.2712, 0.7487], ["I", "2a", 0.0345, 0.2799, 0.2679], ["I", "2a", 0.4044, 0.576, 0.0864], ["I", "2a", 0.4123, 0.5689, 0.615]], "relaxed_in": "r²SCAN+rVV10", "starting_structure": "a measured one from the Crystallography Open Database"}, "values": {"infrared_active_lines": 39, "strongest_line_cm-1": 176, "its_intensity_km_per_mol": 96.8, "total_intensity_km_per_mol": 524, "highest_polar_longitudinal_frequency_cm-1": 190, "lines": [{"frequency_cm-1": 23, "symmetry": "A (∥ b)", "relative_intensity": 0, "raman_active": true, "kinetic_energy": "Tl 63%, I 33%"}, {"frequency_cm-1": 25, "symmetry": "B (⊥ b)", "relative_intensity": 0, "raman_active": true, "kinetic_energy": "Tl 87%"}, {"frequency_cm-1": 28, "symmetry": "A (∥ b)", "relative_intensity": 13, "raman_active": true, "kinetic_energy": "Tl 51%, I 47%"}, {"frequency_cm-1": 31, "symmetry": "B (⊥ b)", "relative_intensity": 3, "raman_active": true, "kinetic_energy": "I 50%, Tl 40%"}, {"frequency_cm-1": 31, "symmetry": "A (∥ b)", "relative_intensity": 1, "raman_active": true, "kinetic_energy": "Tl 77%, I 21%"}, {"frequency_cm-1": 33, "symmetry": "A (∥ b)", "relative_intensity": 1, "raman_active": true, "kinetic_energy": "Tl 67%, I 31%"}, {"frequency_cm-1": 34, "symmetry": "B (⊥ b)", "relative_intensity": 0, "raman_active": true, "kinetic_energy": "Tl 69%, I 28%"}, {"frequency_cm-1": 34, "symmetry": "A (∥ b)", "relative_intensity": 7, "raman_active": true, "kinetic_energy": "Tl 65%, I 31%"}, {"frequency_cm-1": 37, "symmetry": "A (∥ b)", "relative_intensity": 0, "raman_active": true, "kinetic_energy": "Tl 68%, I 25%"}, {"frequency_cm-1": 40, "symmetry": "B (⊥ b)", "relative_intensity": 0, "raman_active": true, "kinetic_energy": "I 74%, Tl 26%", "motion": "turns ZnI₄ groups"}, {"frequency_cm-1": 41, "symmetry": "A (∥ b)", "relative_intensity": 2, "raman_active": true, "kinetic_energy": "I 66%, Tl 33%"}, {"frequency_cm-1": 42, "symmetry": "B (⊥ b)", "relative_intensity": 9, "raman_active": true, "kinetic_energy": "Tl 53%, I 41%"}, {"frequency_cm-1": 45, "symmetry": "B (⊥ b)", "relative_intensity": 44, "raman_active": true, "kinetic_energy": "Tl 52%, I 46%"}, {"frequency_cm-1": 48, "symmetry": "B (⊥ b)", "relative_intensity": 26, "raman_active": true, "kinetic_energy": "Tl 63%, I 30%"}, {"frequency_cm-1": 49, "symmetry": "A (∥ b)", "relative_intensity": 0, "raman_active": true, "kinetic_energy": "I 60%, Tl 22%, Zn 18%", "motion": "shifts ZnI₄ groups"}, {"frequency_cm-1": 49, "symmetry": "B (⊥ b)", "relative_intensity": 15, "raman_active": true, "kinetic_energy": "I 57%, Tl 33%"}, {"frequency_cm-1": 52, "symmetry": "A (∥ b)", "relative_intensity": 0, "raman_active": true, "kinetic_energy": "I 55%, Tl 36%"}, {"frequency_cm-1": 53, "symmetry": "A (∥ b)", "relative_intensity": 0, "raman_active": true, "kinetic_energy": "I 80%, Tl 18%", "motion": "turns ZnI₄ groups"}, {"frequency_cm-1": 54, "symmetry": "A (∥ b)", "relative_intensity": 16, "raman_active": true, "kinetic_energy": "I 75%, Tl 19%", "motion": "turns ZnI₄ groups"}, {"frequency_cm-1": 55, "symmetry": "B (⊥ b)", "relative_intensity": 21, "raman_active": true, "kinetic_energy": "I 63%, Tl 31%"}, {"frequency_cm-1": 58, "symmetry": "A (∥ b)", "relative_intensity": 3, "raman_active": true, "kinetic_energy": "I 97%", "motion": "bends ZnI₄ groups"}, {"frequency_cm-1": 58, "symmetry": "B (⊥ b)", "relative_intensity": 15, "raman_active": true, "kinetic_energy": "I 72%, Tl 25%", "motion": "turns ZnI₄ groups"}, {"frequency_cm-1": 61, "symmetry": "A (∥ b)", "relative_intensity": 10, "raman_active": true, "kinetic_energy": "I 79%, Tl 19%"}, {"frequency_cm-1": 65, "symmetry": "B (⊥ b)", "relative_intensity": 0, "raman_active": true, "kinetic_energy": "I 90%", "motion": "bends ZnI₄ groups"}, {"frequency_cm-1": 65, "symmetry": "B (⊥ b)", "relative_intensity": 1, "raman_active": true, "kinetic_energy": "I 90%", "motion": "bends ZnI₄ groups"}, {"frequency_cm-1": 67, "symmetry": "A (∥ b)", "relative_intensity": 29, "raman_active": true, "kinetic_energy": "I 84%", "motion": "bends ZnI₄ groups"}, {"frequency_cm-1": 68, "symmetry": "B (⊥ b)", "relative_intensity": 21, "raman_active": true, "kinetic_energy": "I 87%", "motion": "bends ZnI₄ groups"}, {"frequency_cm-1": 74, "symmetry": "B (⊥ b)", "relative_intensity": 13, "raman_active": true, "kinetic_energy": "I 76%, Tl 16%", "motion": "bends ZnI₄ groups"}, {"frequency_cm-1": 80, "symmetry": "A (∥ b)", "relative_intensity": 1, "raman_active": true, "kinetic_energy": "I 89%", "motion": "bends ZnI₄ groups"}, {"frequency_cm-1": 82, "symmetry": "A (∥ b)", "relative_intensity": 0, "raman_active": true, "kinetic_energy": "I 84%", "motion": "bends ZnI₄ groups"}, {"frequency_cm-1": 87, "symmetry": "B (⊥ b)", "relative_intensity": 19, "raman_active": true, "kinetic_energy": "I 89%", "motion": "bends ZnI₄ groups"}, {"frequency_cm-1": 127, "symmetry": "B (⊥ b)", "relative_intensity": 9, "raman_active": true, "kinetic_energy": "I 99%", "motion": "stretches Zn–I symmetrically"}, {"frequency_cm-1": 127, "symmetry": "A (∥ b)", "relative_intensity": 0, "raman_active": true, "kinetic_energy": "I 99%", "motion": "stretches Zn–I symmetrically"}, {"frequency_cm-1": 165, "symmetry": "A (∥ b)", "relative_intensity": 57, "raman_active": true, "kinetic_energy": "Zn 68%, I 32%", "motion": "stretches Zn–I antisymmetrically"}, {"frequency_cm-1": 166, "symmetry": "B (⊥ b)", "relative_intensity": 13, "raman_active": true, "kinetic_energy": "Zn 68%, I 32%", "motion": "stretches Zn–I antisymmetrically"}, {"frequency_cm-1": 176, "symmetry": "A (∥ b)", "relative_intensity": 2, "raman_active": true, "kinetic_energy": "Zn 71%, I 29%", "motion": "stretches Zn–I antisymmetrically"}, {"frequency_cm-1": 176, "symmetry": "B (⊥ b)", "relative_intensity": 100, "raman_active": true, "kinetic_energy": "Zn 72%, I 28%", "motion": "stretches Zn–I antisymmetrically"}, {"frequency_cm-1": 180, "symmetry": "A (∥ b)", "relative_intensity": 18, "raman_active": true, "kinetic_energy": "Zn 69%, I 30%", "motion": "stretches Zn–I antisymmetrically"}, {"frequency_cm-1": 182, "symmetry": "B (⊥ b)", "relative_intensity": 70, "raman_active": true, "kinetic_energy": "Zn 68%, I 31%", "motion": "stretches Zn–I antisymmetrically"}]}, "ground_state": {"method": "r²SCAN+rVV10", "program": "dft", "energy_above_hull_meV_per_atom": 1, "magnetic_order": "none"}, "notes_on_the_results": {"notes": ["The Born charges, as means over directions and each element's atoms, are 2.02 for Tl, 2.01 for Zn and −1.51 for I. A line's dipole needn't follow from the mean Born charges, since their principal values run from −2.03 to −0.85 for I."]}, "run_times": {"this_property": ["r²SCAN+rVV10 finite-difference Γ-point phonons with their ground state (14 atoms, 3×3×3 k-mesh): 3.5 min on 16 vCPUs (AMD EPYC).", "r²SCAN DFPT permittivity and Born charges with their ground state (14 atoms, 3×3×3 k-mesh, further k-points of its own for the field's response): 42 s on 16 vCPUs (AMD EPYC).", "Together these used 67 vCPU-minutes."]}}